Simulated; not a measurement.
{"fragment": "Ru(acac)2", "formula": "RuC10H14O4", "abbreviations": {"acac": "acetylacetonate, C5H7O2"}, "face": "Ru(10-11)", "about": "Part of a network of reactions for the thermal atomic layer deposition of Ru on itself. The slab was cut from the crystal at rev-vdW-DF2's lattice (a = 2.711, c = 4.276 Å), and is 6.5 Å thick, with its lowest 50% of atoms held. In rev-vdW-DF2 its surface energy is 10% above that of the lowest face that was tried, (0001). In rev-vdW-DF2's tests of this slab with Cl, CO and an adatom, a finer k-mesh than the energies' moved an energy of adsorption by up to 0.02 eV (1.0%), a wider cell (where the site was the same) by 0.008 eV (0.4%), and more held layers by 0.09 eV (4.8%), where the percentages are of those energies' mean size.", "method": "Plane-wave PAW DFT. rev-vdW-DF2 made the structures and vibrations, from starts that learned potentials proposed, and r²SCAN+rVV10, optB88-vdW and RPBE are single points on those structures. optB88-vdW is close kin to rev-vdW-DF2, so their agreement shows little, and RPBE has no dispersion, so it binds large fragments too weakly. A star marks what is adsorbed. Each fragment is alone in its cell on a clean face, where a film that grows is crowded and rough. Energies are electronic, with no zero-point energy unless they say so. The slab is Ru96, with its lowest 48 atoms held, in a cell of 1.59 nm² by 25 Å, with a dipole correction. Its k-mesh is 2×2 shifted for structures and 2×2 shifted for energies, which are extrapolated from a Gaussian smearing of 0.2 eV. Each energy had a search for lower electronic states. rev-vdW-DF2's also tested for a magnet, and the other methods have spin only where it found one. Free molecules and solids were relaxed in rev-vdW-DF2 too, in cells and meshes of their own, and each method has one cutoff for them and the slab. Atoms count as bonded within 1.22 times the sum of their covalent radii plus 0.1 Å, and hollows of different stacking aren't told apart. Wavenumbers are with the slab held still, so by the reduced mass the stretch of a bond to one of its atoms is too low, by up to about half where that atom is much the lighter.", "search": "The learned potential PET-MAD relaxed 112 starts, which were made by docking it at random sites. It then tried 96 changes to the lowest. Another learned potential relaxed 144 more starts. DFT relaxed 4 of the proposed structures.", "known_errors": ["Against 9 binding energies of H, O and small molecules on Ru, Rh and Ir, derived from measurements, the mean absolute error was 0.33 eV (29% of the mean size) in rev-vdW-DF2, 0.49 (43%) in r²SCAN+rVV10, 0.33 (29%) in optB88-vdW and 0.29 (25%) in RPBE. In rev-vdW-DF2, all of them were too strong. RPBE's error is mostly that of NH₃ and two alkanes, which it binds too weakly or not at all. In rev-vdW-DF2, 7 differences between them of over 0.2 eV (0.61 on average) were 25% off, and 100% had the right sign. So rev-vdW-DF2 missed our pass mark (0.2 eV and 25%, with differences under 50% off and 85% right in sign). Trends between faces are barely tested. No measured case had a halogen, a precursor or a large ligand, or was on Mo or a compound.", "In all 26 whole reactions that were checked against tabulated enthalpies (of metal halides, carbonyls and RuO₄), all four methods put the way from the gaseous precursor to the film too far uphill, by a mean 1.6 to 1.9 eV a molecule (47% to 57% of the mean size). Their spread doesn't show this error, and how it's shared among the steps is unknown.", "A random 75 early fragments were searched again, about three times as hard and from another seed. In rev-vdW-DF2 that found a state over 0.1 eV lower (3% of a mean formation energy) in 6 of them, by at most 0.8 eV. The larger ones among them had had about 50 to 65 starts on PET-MAD, where later ones have 112."], "first_starts_that_became_something_else_on_PET-MAD": {"Ru(CH3C(O)CC(CH3)O)(acac)* + H*": 7, "RuH(CH3C(O)CC(CH3)O)(acac)*": 6}, "formation_energy_eV": {"reaction": "Ru(solid) + 10 CH4(g) + 4 H2O(g) → Ru(acac)2* + 17 H2(g)", "rev-vdW-DF2": 7.71, "r²SCAN+rVV10": 8.39, "optB88-vdW": 7.51, "RPBE": 13.05, "range": "5.54 eV, 60% of their mean size (0.88 eV without RPBE)", "signs": "agree"}, "in_rev-vdW-DF2": {"bonded": "Ru to 4 Ru; C to 1 Ru (×5); O to 1 Ru (×3)", "bonds_to_the_slab_Å": {"Ru1–Ru(s)": [2.56, 2.61, 2.69, 2.71], "C6–Ru(s)": [2.16], "O7–Ru(s)": [2.05], "C8–Ru(s)": [2.21], "C20–Ru(s)": [2.15], "O21–Ru(s)": [2.15], "C22–Ru(s)": [2.27], "C24–Ru(s)": [2.22], "O29–Ru(s)": [2.06]}, "own_bonds_Å": {"C2–C6": 1.52, "Ru1–O7": 2.03, "C6–O7": 1.44, "C6–C8": 1.5, "C8–C10": 1.45, "C10–C11": 1.5, "Ru1–O15": 2.07, "C10–O15": 1.28, "C16–C20": 1.51, "Ru1–O21": 2.01, "C20–O21": 1.39, "C20–C22": 1.44, "C22–C24": 1.46, "C24–C25": 1.52, "Ru1–O29": 2.28, "C24–O29": 1.39}, "bader_charge_e": -1.18, "bader_charges_e": {"Ru1": 0.88, "C2": 0.03, "C6": 0.32, "O7": -0.94, "C8": -0.19, "C10": 0.76, "C11": 0.0, "O15": -1.06, "C16": 0.03, "C20": 0.4, "O21": -0.99, "C22": -0.12, "C24": 0.41, "C25": 0.03, "O29": -0.99}, "work_function_eV": {"clean": 5.2, "with_it": 4.32}, "d_band_centre_of_the_bonded_atoms_when_clean_eV": -1.38, "largest_move_of_a_slab_atom_Å": 0.16, "wavenumbers_cm-1": "60 72 86 101 104 117 125 141 165 172 175 179 207 218 234 242 253 260 266 288 296 318 319 334 373 389 413 423 437 476 518 527 552 559 582 636 661 753 785 813 832 845 917 933 953 976 980 989 990 997 1004 1044 1048 1123 1131 1150 1191 1236 1296 1333 1338 1339 1354 1371 1389 1391 1407 1411 1413 1419 1420 1423 1438 2698 2761 2896 2900 2924 2928 2968 2980 2991 3005 3017 3031 3034 3054", "poses_and_their_eV_above_it_on_the_structures_mesh": [["Ru to 4 Ru; C to 1 Ru (×5); O to 1 Ru (×3)", 0.0], ["Ru to 3 Ru; C to 1 Ru (×4); O to 1 Ru (×3); C to 2 Ru", 0.05], ["Ru to 3 Ru; C to 1 Ru (×4); O to 1 Ru (×3)", 0.2]], "structure_Å": "Ru1 0.00 0.00 1.71; C2 -3.39 2.26 2.81; H3 -4.25 1.59 2.66; H4 -3.02 2.14 3.84; H5 -3.73 3.30 2.67; C6 -2.29 1.93 1.82; O7 -1.94 0.55 1.96; C8 -1.10 2.85 1.85; H9 -1.42 3.93 1.85; C10 0.05 2.65 2.71; C11 0.79 3.82 3.30; H12 0.62 4.74 2.72; H13 0.43 3.98 4.33; H14 1.87 3.61 3.35; O15 0.40 1.49 3.10; C16 3.98 -1.23 2.79; H17 4.54 -0.40 2.29; H18 3.76 -0.87 3.81; H19 4.63 -2.11 2.82; C20 2.69 -1.51 2.06; O21 1.97 -0.33 1.91; C22 2.12 -2.84 2.13; H23 2.79 -3.57 2.59; C24 0.73 -3.26 2.03; C25 0.23 -4.24 3.08; H26 0.15 -3.73 4.05; H27 -0.76 -4.63 2.80; H28 0.93 -5.09 3.19; O29 -0.21 -2.27 1.76; Ru(s) 0.10 -1.88 -0.24; Ru(s) 1.91 0.26 -0.16; Ru(s) -0.06 2.03 0.08; Ru(s) -1.94 -0.21 0.06; Ru(s) -2.74 2.28 -0.26; Ru(s) 2.84 -2.25 0.05; Ru(s) 1.03 -4.32 0.10"}, "run_times": ["a search for a fragment's poses with the learned potential PET-MAD (125 atoms): 1,659 s on 16 vCPUs (Intel Xeon).", "relaxations with a learned potential, and not DFT (125 atoms): 36 s on one shared H100.", "rev-vdW-DF2 relaxation of a slab, 5 runs (96 to 125 atoms): 107 to 955 s each on 16 vCPUs (AMD EPYC, Intel Xeon).", "rev-vdW-DF2 single point on a slab, with a search for lower electronic states, 4 runs (96 to 125 atoms): 45 to 2,384 s each on 16 vCPUs (AMD EPYC, Intel Xeon).", "r²SCAN+rVV10 single point on a slab, with a search for lower electronic states, 2 runs (96 to 125 atoms): 422 s each on 16 vCPUs (AMD EPYC, Intel Xeon).", "optB88-vdW single point on a slab, with a search for lower electronic states, 2 runs (96 to 125 atoms): 58 to 70 s each on 16 vCPUs (AMD EPYC).", "RPBE single point on a slab, with a search for lower electronic states, 2 runs (96 to 125 atoms): 39 to 114 s each on 16 vCPUs (AMD EPYC, Intel Xeon).", "rev-vdW-DF2 force constants of an adsorbate by finite differences in the DFT code, 5 runs (125 atoms): 1,027 to 2,791 s each on 16 vCPUs (AMD EPYC, Intel Xeon)."]}